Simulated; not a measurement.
{"formula": "Ag2ZnP2S6", "space_group": "C2/c", "property": "relaxed structure and formation energy", "method": {"name": "r²SCAN+rVV10", "program": "dft", "known_error": "On layered crystals in our tests, it missed measured formation enthalpies by 0.08 eV per atom and volumes by 1.9% on average. Its competing phases and elements may have used any of our builds. Put on one zero, their energies agreed within 0.13 meV per atom in nine of ten, but about one magnetic run in fifty ended in another state."}, "notes": ["DFT took every step of the relaxation. No distortion of lower symmetry was looked for, except any that an order of spins or orbitals brings, so the crystal may be unstable against one.", "The hull is built from a list of measured and predicted phases of these elements, in the same method. Most of those were relaxed by a learned potential and then loosely by DFT, which in a few left the potential's cell as it was.", "In our tests the cohesive energies of 22 transition metals missed by 0.4 eV per atom on average, and a compound carries its elements' errors in proportion.", "A label such as Ag1 counts that element's sites, in the structure's order.", "Our list of phases has no other structure of this formula, so none was compared.", "The relaxed crystal is itself among the listed phases, one from the Materials Project.", "r²SCAN+rVV10 puts Cu's and Ag's filled d levels too high, so such a compound's gap is typically 0.6 to 1.1 eV too narrow, and can close."], "caution": "Some of these results are doubtful; see the notes after them.", "values": {"formation_energy_eV_per_atom": -0.388, "energy_above_hull_meV_per_atom": 0, "cohesive_energy_eV_per_atom": 3.44, "band_gap_eV": 2.28, "gap_is_direct": true, "least_direct_gap_eV": 2.28, "density_g_per_cm3": 3.97, "volume_Å3_per_atom": 20.35, "magnetic_order": "none", "dimensions_of_bonding": 2, "is_polar": false, "nearest_neighbours_Å": {"P–S": 2.01, "Zn–S": 2.39, "Ag–S": 2.47}, "neighbours": {"Ag1": "4 S (3 at 2.47 to 2.50 and 1 at 2.93 Å) and 1 Ag at 3.05 Å [AgS₄, with angles of 87 to 121°]", "Ag2": "3 S (1 at 2.47, 1 at 2.48 and 1 at 2.49 Å) and 1 Ag at 3.05 Å [AgS₃, with angles of 115, 118 and 119°]", "Zn": "6 S (5 at 2.39 to 2.61 and 1 at 3.10 Å)", "P1 and P2": "3 S at 2.01 to 2.05 Å and 1 P at 2.25 Å", "S1, S2, S4, S5 and S6": "1 P at 2.03 to 2.05 Å, 1 Zn at 2.39 to 2.61 Å and 1 Ag at 2.47 to 2.50 Å", "S3": "1 P at 2.01 Å, 2 Ag at 2.49 and 2.93 Å and 1 Zn at 3.10 Å"}, "shortest_distances_of_other_pairs_Å": {"Ag–Zn": 3.74}, "lowest_mixture_of_other_formulas": [{"formula": "AgZnPS4", "space_group": "Pna2_1", "share_of_atoms": 0.636, "formation_energy_eV_per_atom": -0.47, "structure_is_from": "the Materials Project"}, {"formula": "Ag2PS3", "space_group": "P2_12_12_1", "share_of_atoms": 0.273, "formation_energy_eV_per_atom": -0.262, "structure_is_from": "the Materials Project"}, {"formula": "PS", "space_group": "P2_1/c", "share_of_atoms": 0.091, "formation_energy_eV_per_atom": -0.182, "structure_is_by_analogy": true}], "energy_above_that_mixture_meV_per_atom": -1}, "structure": {"cell": {"a": 6.319, "b": 10.851, "c": 26.334, "beta": 97.25}, "sites": [["Ag", "8f", 0.1085, 0.0913, 0.0592], ["Ag", "8f", 0.1136, 0.1172, 0.1745], ["Zn", "8f", 0.0944, 0.4472, 0.131], ["P", "8f", 0.1148, 0.2367, 0.5813], ["P", "8f", 0.1258, 0.2202, 0.6666], ["S", "8f", 0.0062, 0.4111, 0.5622], ["S", "8f", 0.0791, 0.2891, 0.4332], ["S", "8f", 0.0927, 0.1065, 0.9478], ["S", "8f", 0.1776, 0.4247, 0.3111], ["S", "8f", 0.1743, 0.1892, 0.8148], ["S", "8f", 0.2577, 0.1168, 0.3039]], "relaxed_in": "r²SCAN+rVV10", "before_relaxation": {"source": "a calculated one from the Materials Project", "space_group": "C2/c", "cell": {"a": 6.345, "b": 10.952, "c": 27.414, "beta": 96.18}, "sites": [["Ag", "8f", 0.1077, 0.0895, 0.06], ["Ag", "8f", 0.1402, 0.1078, 0.187], ["Zn", "8f", 0.1141, 0.4318, 0.1259], ["P", "8f", 0.1153, 0.2401, 0.5831], ["P", "8f", 0.1376, 0.2283, 0.6666], ["S", "8f", 0.003, 0.4117, 0.5634], ["S", "8f", 0.0834, 0.2869, 0.4356], ["S", "8f", 0.0918, 0.1067, 0.9428], ["S", "8f", 0.1595, 0.413, 0.313], ["S", "8f", 0.1625, 0.1956, 0.8142], ["S", "8f", 0.2491, 0.1065, 0.3076]]}}, "notes_on_the_results": {"notes": ["Through its 4 S, Ag1 shares an edge with 1 Ag, and corners with 4 Zn and 4 P. Through its 3 S, Ag2 shares corners with 3 Zn and 3 P. Through its 6 S, Zn shares corners with 7 Ag and 6 P. Through its 3 S, P1 shares corners with 4 Ag and 3 Zn. Through its 3 S, P2 shares corners with 3 Ag and 3 Zn.", "The strongest bonds, judged by their lengths, form layers, and the shortest contact between those is Ag–S at 3.41 Å.", "Started from a learned potential's guess instead, DFT ends with 44 of the 44 atoms over 0.15 Å from the places that are given, by up to 0.79 Å for Ag, in a cell that is strained by up to 3%. That is 33 meV lower for all 44 atoms together.", "The formation energy is relative to fcc Ag, hcp Zn, black P (measured enthalpies usually start from red P or else from white P, which lies higher) and orthorhombic S₈.", "The PS in the mixture lies 24 meV per atom below a measured form, which is in space group C2/c (COD 2106562).", "No moments survive from a start with parallel spins.", "The band gap is direct, at Γ."]}, "run_times": {"relaxation_and_ground_state": ["The learned potential PET-MAD, first guess at the structure, which DFT may not use (44 atoms): 23 s on 4 vCPUs (AMD EPYC).", "r²SCAN+rVV10 single point, 2 runs (44 atoms, 15 k-points, spin-polarised): 12 to 13 s each on 16 vCPUs (AMD EPYC).", "r²SCAN+rVV10 relaxation, 6 runs (44 atoms): from 16 s (12 k-points, 4 steps) to 39 s (12 k-points, 7 steps) on 16 vCPUs, summing to 2.5 min.", "r²SCAN+rVV10 single point with band energies, 2 runs (44 atoms, 15 k-points): 9 s (bands at 5 k-points) and 26 s (bands at 36 k-points) on 16 vCPUs (AMD EPYC).", "Together these used 57 vCPU-minutes."]}}